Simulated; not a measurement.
{"film": "amorphous InGaZnO₄", "defect": "one added H", "method": "Plane-wave PAW DFT in VASP 6.6.1, with the potentials In_d, Ga_d_GW, Zn, O and H, at 450 eV, in a periodic amorphous cell of about 72 metal atoms, made self-consistent at the one k-point (¼, ¼, ¼). Each run begins with a rough one in PBEsol, which in a charged cell gives a BRMIX warning, as it starts from neutral atoms. Every run is a single point at a structure that r²SCAN relaxed in our DFT code, in a cell that a learned potential had quenched. A defect's structure is a minimum from a search about one site. It needn't be the lowest there, nor its charge the stable one. The cell has one defect for about 100 O, and a uniform background cancels any charge. Its O are matched to the perfect film's by the least movement, which also names any vacant site, and a distance from the defect is from the nearest of that site and its H. The O K edge is the absorption of X-rays by one O's 1s electron, in the dipole approximation, as the mean of three polarisations. The cell is made self-consistent, without spin, with a whole 1s electron or half of one taken from that O and from the cell, in the meta-GGA r²SCAN or LAK. With that density held, the empty levels are found at four special k-points. A line's energy is its level, plus the cost in total energy of the whole hole in the same functional, plus one constant for each method, which puts crystalline ZnO's highest peak at 537.6 eV, the median of seven published spectra, which span 1.1 eV. Lines are Gaussians, 1 eV wide at half height, and there are no vibrations or excitations of a second electron. Everything is for 528 to 548 eV. The edge is where the cross-section first reaches 0.25 Mb, the mean energy is weighted by it, and a peak is a maximum that stands out by 3% of the highest. An initial-state shift is the depth of r²SCAN's 1s level with no hole, less the mean in the perfect cell. For that, the levels of the half of the atoms that lie furthest from the defect are aligned with the perfect cell's. The O is the hydroxyl's, or at a vacancy the one within 4 Å whose level the vacancy changes most, up or down. It's compared with the O at the same site of the perfect film. A film's spectrum would be the mean over all its O. The initial-state shifts aren't corrected for the charged defect's periodic images or background. In, Ga and Zn count as bonded to O within 2.65, 2.35 and 2.5 Å, and to H within 2.45, 2.2 and 2.25, and H to O within 1.3.", "film's_making": "The film is modelled by 8 cubic, periodic and stoichiometric cells of 168 atoms, with no surface and no hydrogen of their own. A learned potential cooled each from a melt, at 10 K/ps from 1,900 to 700 K, at no pressure. r²SCAN relaxed the cells to zero pressure, though a cube keeps a shear stress of about 1 GPa, and aged them: it put a vacancy (neutral, and +2) or a proton at each O, or a hydride beside each metal atom, relaxed, undid that and relaxed again, and kept any form that was over 0.04 eV lower with no O–O or metal–metal bond. A wider search can still find lower ones. A sputtered or ALD film isn't made so, and its structure may differ.", "known_errors": "At three sites in r²SCAN with a whole hole, a 3×3×3 mesh in place of the four k-points changed the cross-section by 1% on average, and moved the edge and peaks by at most 0.1 eV, though a faint peak can come or go. No larger cell was tried, and no second code has repeated a spectrum.", "lab_check": "Six measured peaks of crystalline β-Ga₂O₃, In₂O₃ and Mg(OH)₂ were compared with our nearest ones. On the scale that we had fixed beforehand, from the highest peaks of ZnO and MgO, r²SCAN's with a whole hole were 1.0 eV off on average, or 30% of the peaks' spacing, which misses our bar of 15%. That matched different peaks of MgO, so after seeing the spectra we set the scale here on ZnO alone. On it the miss is 0.5 eV (15%) with a whole hole in either functional, which is no fresh test. Half a hole does as well on the oxides, but gives no separate first peak in the hydroxide. The heights weren't checked, and we found no measured spectrum of a film like these or of a defect.", "series": "O K edges: added H atoms in amorphous InGaZnO₄", "cell": {"name": "cell 8, site 160, from a later search", "atoms_with_no_defect": "In24 Ga24 Zn24 O96", "side_Å": 12.92, "film's_density_g/cm³": 5.84}, "charge": "+1", "hydrogen_is": "a hydroxyl", "atoms_within_4_Å_of_the_defect_or_described_below,_by_their_numbers_in_this_cell,_xyz_in_Å": "H 168: 0.00 0.00 0.00; O 82: -0.11 -0.20 0.97; O 165: 0.44 0.29 -1.56; Zn 62: 2.34 -0.23 -1.01; In 9: -2.02 -1.16 1.08; O 141: -1.43 -1.96 -0.87; Ga 42: -0.04 -1.38 -2.20; In 19: 1.67 -0.08 2.07; Zn 57: 0.50 2.18 -1.72; O 133: 1.51 -2.07 -1.32; O 160: -2.93 0.60 0.37; O 111: 3.36 0.37 0.60; In 17: 0.57 3.22 1.05; O 110: 2.06 2.76 -0.51; O 149: -0.71 3.33 -0.73; O 105: -1.23 2.55 2.08; O 79: 1.74 2.03 2.30; Zn 53: -2.34 2.77 0.37; O 158: 2.47 -2.04 1.85; O 164: 0.27 -0.31 3.71; Zn 64: 2.20 -3.07 0.27; Zn 54: -0.69 1.37 3.59; Zn 58: -3.58 0.97 -1.33", "about_this_form": ["The film doesn't go back once this defect is undone, so its changes include a lasting rearrangement."], "O": "atom 82", "is": "a hydroxyl's O", "neighbours_(and_how_many_O_each_metal_has)": "In at 2.10 Å (6 O), In at 2.14 Å (5 O); H at 0.995 Å", "from_the_defect_Å": 1.0, "in_the_perfect_film": "Ga at 1.87 Å (4 O), In at 2.09 Å (6 O), In at 2.22 Å (6 O)", "moved_from_there_Å": 0.31, "initial-state_shift_in_r²SCAN_eV": -0.05, "of_which_the_change_from_the_perfect_film_eV": 0.51, "absorption_in_the_perfect_film": {"cross-section_in_Mb_at_every_0.5_eV_from_528_eV": {"r²SCAN, whole hole": "0.00 0.00 0.00 0.00 0.01 0.04 0.11 0.25 0.45 0.65 0.76 0.72 0.63 0.61 0.63 0.64 0.73 0.93 1.06 0.97 0.81 0.70 0.65 0.60 0.57 0.48 0.40 0.37 0.37 0.39 0.38 0.36 0.36 0.37 0.40 0.40 0.37 0.35 0.35 0.35 0.35", "r²SCAN, half a hole": "0.00 0.00 0.00 0.01 0.03 0.08 0.17 0.29 0.44 0.61 0.74 0.75 0.68 0.64 0.62 0.61 0.70 0.93 1.12 1.18 1.11 0.96 0.85 0.81 0.76 0.65 0.55 0.50 0.48 0.48 0.46 0.45 0.44 0.46 0.47 0.45 0.42 0.41 0.41 0.40 0.39", "LAK, whole hole": "0.00 0.00 0.00 0.00 0.01 0.05 0.12 0.25 0.45 0.62 0.72 0.71 0.65 0.63 0.63 0.64 0.73 0.92 1.01 0.91 0.76 0.66 0.62 0.59 0.55 0.48 0.41 0.38 0.38 0.39 0.38 0.35 0.34 0.36 0.39 0.40 0.38 0.35 0.34 0.34 0.34"}, "peaks_in_eV_(and_Mb)": {"r²SCAN, whole hole": "533.1 (0.76), 537.0 (1.06), 545.2 (0.41)", "r²SCAN, half a hole": "533.3 (0.76), 537.5 (1.18)", "LAK, whole hole": "533.2 (0.73), 536.9 (1.01), 545.3 (0.41)"}, "edge_eV": {"r²SCAN, whole hole": 531.51, "r²SCAN, half a hole": 531.34, "LAK, whole hole": 531.49}, "mean_energy_eV": {"r²SCAN, whole hole": 538.54, "r²SCAN, half a hole": 538.79, "LAK, whole hole": 538.53}}, "absorption_with_the_defect": {"cross-section_in_Mb_at_every_0.5_eV_from_528_eV": {"r²SCAN, whole hole": "0.00 0.00 0.00 0.00 0.00 0.00 0.00 0.02 0.07 0.18 0.35 0.48 0.54 0.54 0.52 0.57 0.69 0.70 0.68 0.79 0.96 1.16 1.39 1.42 1.16 0.83 0.64 0.54 0.45 0.41 0.41 0.40 0.39 0.37 0.36 0.38 0.38 0.38 0.41 0.39 0.36", "r²SCAN, half a hole": "0.00 0.00 0.00 0.00 0.00 0.00 0.02 0.05 0.11 0.21 0.32 0.42 0.53 0.54 0.51 0.57 0.61 0.57 0.60 0.66 0.72 0.74 0.86 1.07 1.28 1.40 1.36 1.17 0.86 0.67 0.59 0.52 0.49 0.47 0.49 0.48 0.46 0.49 0.49 0.45 0.44", "LAK, whole hole": "0.00 0.00 0.00 0.00 0.00 0.00 0.00 0.02 0.06 0.16 0.32 0.44 0.51 0.54 0.56 0.62 0.74 0.72 0.67 0.78 0.95 1.12 1.31 1.37 1.15 0.84 0.63 0.54 0.45 0.41 0.41 0.43 0.40 0.37 0.34 0.36 0.38 0.38 0.41 0.40 0.35"}, "peaks_in_eV_(and_Mb)": {"r²SCAN, whole hole": "539.3 (1.45), 547.1 (0.42)", "r²SCAN, half a hole": "534.2 (0.55), 540.6 (1.41)", "LAK, whole hole": "536.2 (0.75), 539.3 (1.39), 547.1 (0.41)"}, "edge_eV": {"r²SCAN, whole hole": 532.71, "r²SCAN, half a hole": 532.67, "LAK, whole hole": 532.8}, "mean_energy_eV": {"r²SCAN, whole hole": 539.57, "r²SCAN, half a hole": 540.17, "LAK, whole hole": 539.58}}, "change_from_the_perfect_film_eV": {"edge": {"r²SCAN, whole hole": 1.2, "r²SCAN, half a hole": 1.32, "LAK, whole hole": 1.31}, "mean energy": {"r²SCAN, whole hole": 1.03, "r²SCAN, half a hole": 1.38, "LAK, whole hole": 1.05}}, "run_times": ["r²SCAN ground state, with core levels and field gradients, in VASP, 2 runs (168 to 169 atoms): 492 to 774 s each on 16 vCPUs (AMD EPYC, Intel Xeon).", "r²SCAN single point with a core hole, and its absorption at that density, in VASP, 2 runs (168 to 169 atoms): 1,731 to 2,578 s each on 16 vCPUs (AMD EPYC, Intel Xeon).", "r²SCAN single point with half a core hole, and its absorption at that density, in VASP, 2 runs (168 to 169 atoms): 1,623 to 3,001 s each on 16 vCPUs (AMD EPYC, Intel Xeon).", "LAK single point with a core hole, and its absorption at that density, in VASP, 2 runs (168 to 169 atoms): 2,045 to 2,234 s each on 16 vCPUs (Intel Xeon).", "LAK ground state, with core levels and field gradients, in VASP, 2 runs (168 to 169 atoms): 932 to 1,145 s each on 16 vCPUs (AMD EPYC)."]}